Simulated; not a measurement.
{"formula": "La4Cu6MnS10", "space_group": "P-1", "property": "relaxed structure and ground state", "method": {"name": "rVV10", "program": "VASP 6.6.1", "in_general": "The crystal is relaxed with density functional theory in VASP, a plane-wave PAW code, using rVV10, a nonlocal van der Waals functional, with spin. DFT starts from a learned potential's guess (PET-MAD or PET-OMat) where that lies near the starting structure, and from the starting structure too where the guess goes far. A few collinear magnetic orders are tried wherever a moment survives, and the relaxation keeps the starting symmetry unless such an order lowers it. All this is at 0 K, for perfectly ordered crystals, without zero-point energy, spin–orbit coupling or a Hubbard U. VASP gives the energies, forces and stresses, and our own optimiser moves the atoms and the cell, with the stress corrected for the finite cutoff.", "caveats": ["This functional's exchange is a GGA's, which makes a magnetic insulator's gap far too narrow, or closes it. In our test rev-vdW-DF2 gave NiCl₂ 1.0 eV, where HSE06 gave 4.2."]}, "notes": ["This functional's exchange is a GGA's, which makes a magnetic insulator's gap far too narrow, or closes it. In our test rev-vdW-DF2 gave NiCl₂ 1.0 eV, where HSE06 gave 4.2."], "caution": "Some of these results are doubtful; see the notes after them.", "values": {"volume_Å3_per_atom": 19.91, "density_g_per_cm3": 5.21, "formation_energy_eV_per_atom": -1.236, "band_gap_eV": 0.97, "least_direct_gap_eV": 1.3, "magnetic_order": "ferromagnetic", "net_spin_moment_μB_per_formula_unit": 5.0, "largest_atomic_spin_moment_μB": 4.16}, "structure": {"cell": {"a": 6.65, "b": 7.375, "c": 8.912, "alpha": 83.46, "beta": 74.46, "gamma": 89.75}, "sites": [["La", "2i", 0.2235, 0.4269, 0.6719], ["La", "2i", 0.441, 0.0892, 0.2529], ["Cu", "2i", 0.0592, 0.8401, 0.5499], ["Cu", "2i", 0.1736, 0.4076, 0.0736], ["Cu", "2i", 0.279, 0.7081, 0.1509], ["Mn", "1a", 0, 0, 0], ["S", "2i", 0.0276, 0.9142, 0.2793], ["S", "2i", 0.181, 0.4057, 0.3346], ["S", "2i", 0.1811, 0.6939, 0.9146], ["S", "2i", 0.3694, 0.2037, 0.9259], ["S", "2i", 0.4132, 0.7707, 0.4987]], "relaxed_in": "rVV10", "starting_structure": "a measured one from the Crystallography Open Database", "before_relaxation": {"space_group": "P-1", "cell": {"a": 6.608, "b": 7.325, "c": 8.784, "alpha": 83.46, "beta": 74.4, "gamma": 90}, "sites": [["La", "2i", 0.2226, 0.4264, 0.6741], ["La", "2i", 0.4391, 0.0902, 0.2543], ["Cu", "2i", 0.0617, 0.8378, 0.5549], ["Cu", "2i", 0.1653, 0.4006, 0.0739], ["Cu", "2i", 0.2822, 0.6996, 0.1607], ["Mn", "1a", 0, 0, 0], ["S", "2i", 0.028, 0.9134, 0.2838], ["S", "2i", 0.182, 0.4085, 0.3344], ["S", "2i", 0.1878, 0.6903, 0.9166], ["S", "2i", 0.3669, 0.199, 0.9267], ["S", "2i", 0.4161, 0.7692, 0.4976]]}}, "measured": ["Measured at an unlisted temperature: a = 6.608 Å, b = 7.325 Å, c = 8.784 Å, α = 83.46°, β = 74.40° and γ = 90.00° (Ijjaali et al., Journal of Solid State Chemistry 172, 127, 2003; COD 1531571). The relaxed volume is 2.8% larger. In the measured cell, the relaxed fractional coordinates put every atom within 0.11 Å of its measured place."], "notes_on_the_results": {"notes": ["Relaxed La₄Cu₆MnS₁₀: space group P-1, 21 atoms in the primitive cell, 19.91 Å³ per atom, 5.21 g/cm³", "Neighbours: La1 has 7 S at 2.91 to 3.11 Å and 4 Cu (1 at 3.32, 2 at 3.39 and 1 at 3.49 Å) [1 more S at 3.95 Å]. La2 has 7 S at 2.91 to 3.10 Å and 4 Cu at 3.32 to 3.49 Å. Cu1 has 4 S at 2.34 to 2.48 Å, 1 Cu at 2.62 Å and 3 La (2 at 3.39 and 1 at 3.49 Å) [CuS₄ tetrahedron, angles 100 to 116°]. Cu2 has 4 S at 2.28 to 2.45 Å, 1 Cu at 2.55 Å, 3 La (1 at 3.32, 1 at 3.44 and 1 at 3.49 Å) and 1 Mn at 3.42 Å [1 more Cu at 3.18 Å]. Cu3 has 4 S at 2.33 to 2.59 Å, 1 Cu at 2.55 Å, 1 Mn at 3.24 Å and 2 La at 3.32 and 3.39 Å [CuS₄ tetrahedron, uneven bonds, angles 101 to 119°]. Mn has 6 S (2 at 2.55, 2 at 2.65 and 2 at 2.77 Å) [MnS₆ octahedron, angles 85 to 95°]. S1 has 3 Cu (1 at 2.40, 1 at 2.47 and 1 at 2.48 Å), 1 Mn at 2.55 Å and 2 La at 2.95 and 2.98 Å. S2 has 3 Cu (1 at 2.34, 1 at 2.37 and 1 at 2.59 Å) and 3 La (1 at 2.94, 1 at 2.97 and 1 at 3.11 Å). S3 has 3 Cu (1 at 2.38, 1 at 2.40 and 1 at 2.45 Å), 1 Mn at 2.65 Å and 2 La at 2.93 and 3.05 Å. S4 has 2 Cu at 2.28 and 2.33 Å (111° apart), 1 Mn at 2.77 Å and 3 La (1 at 2.91, 1 at 3.01 and 1 at 3.10 Å). S5 has 1 Cu at 2.34 Å and 4 La at 2.91 to 2.99 Å. The shortest La–Mn distance is 3.89 Å.", "Formation energy: −1.236 eV per atom, from double hcp La (space group P6_3/mmc), fcc Cu (space group Fm-3m), antiferromagnetic γ-Mn (space group I4/mmm, not its usual form) and orthorhombic S₈ (space group Fddd).", "Magnetism: undecided, since the lowest states are too close to rank with confidence. One has opposed spins and no net moment, and the results here are for another, which is ferromagnetic, with a net moment of 5.00 μB per formula unit (μ₀M = 0.139 T). The moments within atomic spheres, whose radii are about 0.4 of each atom's shortest bond and so grow with it, are Mn 4.16, S1 0.03, S3 0.03 μB.", "No state is clearly lower than this one, of those found from eight collinear starts. On the structure relaxed from parallel spins, rougher runs with fewer k-points give the states these energies in meV per Mn, by the share of Mn–Mn pairs that are opposed: none at 6.65 Å, all at 7.37 Å and all at 8.91 Å, −17.1; all at 6.65 Å, all at 7.37 Å and all at 8.91 Å, −16.2; all at 6.65 Å, none at 7.37 Å and all at 8.91 Å, −14.4; none at 6.65 Å, none at 7.37 Å and all at 8.91 Å, −11.7; parallel, 0. With the full k-points, and relaxed only where that promised a gain, the best other state lies 8.3 meV per Mn lower. That is within these runs' error, and here parallel spins are shown. The gap depends on the order: in rVV10 and on the same k-points, the other state, with opposed spins and no net moment, has a gap that is 0.26 eV wider. The list leaves out further states, from −7.4 up.", "The rougher runs and the final ones disagree by far more than their k-points explain, so they probably reached different fillings of the orbitals. So the differences from parallel spins in the list aren't couplings of the spins and aren't counted as such, and the order is in doubt.", "Band gap (rVV10): 0.97 eV, from the top of the valence bands at the zone-boundary point k = (0, 0, 0.5) in the majority spin to the bottom of the conduction bands at the zone-boundary point k = (0, 0.5, 0) in the other. The least direct gap within one spin is 1.30 eV, at Γ. Here k is in the reciprocal axes of the conventional cell."], "on_the_method": {"caveats": ["The rougher runs and the final ones disagree by far more than their k-points explain, so they probably reached different fillings of the orbitals. So the differences from parallel spins in the list aren't couplings of the spins and aren't counted as such, and the order is in doubt."]}}, "run_times": {"this_calculation": ["The learned potential PET-OMat, first guess at the structure, which DFT may not use (21 atoms): 13 s on 4 vCPUs (AMD EPYC).", "VASP, rVV10 single point, 19 runs (spin-polarised): from 1.9 min (21 atoms, 12 k-points, light settings) to 52 min (42 atoms, 9 k-points, light settings) on 32 vCPUs, summing to 4.6 h.", "The learned potential PET-OMat, finite-difference Hessian to precondition DFT's relaxation (21 atoms): 13 s on 4 vCPUs (Intel Xeon).", "VASP, rVV10 relaxation (21 atoms, 12 k-points, spin-polarised, 5 steps): 10 min on 32 vCPUs (AMD EPYC).", "VASP, rVV10 single point with band energies (21 atoms, 48 k-points, bands at 237 k-points, spin-polarised): 43 min on 32 vCPUs (AMD EPYC).", "Together these used 175 vCPU-hours."]}}